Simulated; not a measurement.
{"formula": "LaAu2Si2", "space_group": "I4/mmm", "property": "optical response and colour of a metal", "method": {"name": "r²SCAN", "program": "dft", "known_error": "In our tests on 21 metals, its reflectance near 633 nm missed the measured one by 4 percentage points in the median, but by 19 to 28 in copper, TiN and AuAl₂, and in an earlier test by 38 in VN."}, "notes": ["The spectrum is that of independent particles, without local fields or spin–orbit coupling. The free electrons' damping isn't calculated, but taken as 0.1 eV. The transitions between bands are smeared by 0.1 eV, and their lifetimes, which would smooth peaks and dips, are left out.", "A reflectance is a flat surface's at normal incidence, and the colour is that of its mirror reflection in daylight. They and ε are means over polarisations. The film is free-standing and has that mean ε, and the sunlight is AM1.5G. The sphere is far smaller than the wavelength, and a value for a range is a mean over photon energy. The dip is the lowest clear local minimum from 390 to 750 nm, and its place is only rough.", "r²SCAN puts the filled d bands of Au too high, so any transitions from them begin too low, in a true metal by some tenths of an eV. r²SCAN misplaces the f levels of La, so the transitions from or to them are unreliable.", "The lowest plasmon is taken as the first energy at which ε₁ rises through zero with an ε₂ under 2, or under 5 if that zero is sharp. The strongest peak of energy loss can lie far higher. Over 8 eV ε₁ often grazes zero, so the plasmon can be many eV wide, and another zero could have counted. Its energy hasn't been tested against measurement."], "structure": {"cell": {"a": 4.374, "c": 10.24}, "sites": [["La", "2a", 0, 0, 0], ["Au", "4d", 0, 0.5, 0.25], ["Si", "4e", 0, 0, 0.3844]], "relaxed_in": "r²SCAN", "starting_structure": "a measured one from the Crystallography Open Database"}, "values": {"unscreened_plasma_energy_of_free_electrons_eV": 4.88, "polarisation_of_plasmon_and_onset": "none, as they are those of the mean ε", "lowest_plasmon_eV": 13.89, "interband_onset_eV": null, "reflectance_percent": {"450 nm": 52, "550 nm": 53, "633 nm": 49, "650 nm": 49}, "permittivity_at_633_nm": {"ε1": 7.3, "ε2": 19}, "dip_in_reflectance": {"wavelength_nm": 730, "reflectance_percent": 47}, "interband_ε2": {"0.5 eV": 13, "0.75 eV": 23, "1 eV": 27, "1.25 eV": 22, "1.5 eV": 17, "2 eV": 19, "3 eV": 16, "5 eV": 7.2}, "colour_CIELAB": {"L*": 78, "a*": -2, "b*": 0, "C*": 2}, "sunlight_absorbed_by_an_opaque_piece_percent": 45, "daylight_through_a_10_nm_film_percent": 21, "width_of_hyperbolic_range_eV": 0.0, "absorption_of_a_small_sphere_in_water_um2_per_um3": {"400 to 700 nm": 13, "700 to 1350 nm": 6.5}, "mean_interband_ε2_from_800_to_2500_nm": 22}, "ground_state": {"method": "r²SCAN", "program": "dft", "energy_above_hull_meV_per_atom": 0, "magnetic_order": "none"}, "notes_on_the_results": {"notes": ["The mean ε₁ first rises through zero at 1.43 eV, but with an ε₂ of 18 that is too damped to count as a plasmon. The lowest zero that is sharp, or has little loss, is the plasmon at 13.89 eV.", "Up to 8 eV, the mean ε₂ of the transitions between bands has local peaks of 28 at 1.0 eV and 22 at 2.2 eV. It is already over 1 at 0.3 eV, the lowest energy that is looked at, so no onset is given. A clear window, in which it stays under 1 just above the plasmon, is looked for only where the plasmon lies under 5 eV.", "At 633 nm, depending on the polarisation, it reflects 47% across c and 53% along c, a contrast of 6 points.", "The absorption of a small sphere of it in water has no strong, clear peak between 0.5 and 5 eV, but rises to 65 μm² per μm³ by 5 eV. The sphere's plasmon needs ε₁ near −3.5 and a small ε₂.", "From 4.61 eV to 6.28 eV, ε₁ is negative for one polarisation and positive for another, and that is the widest of several such stretches. But to count as hyperbolic it has to be larger in size than ε₂ in both, and no such range is 0.05 eV wide. Within that stretch it comes nearest at 5.04 eV, where ε is −1.9 + 7.2i across c and 0.76 + 7.0i along c."]}, "run_times": {"this_property": ["r²SCAN single point with independent-particle optics (5 atoms, 600 k-points, 41 empty bands): 4.1 min on 4 vCPUs (Intel Xeon)."]}}